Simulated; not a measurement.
{"formula": "BiFeO4", "space_group": "I4_1md", "property": "surface energy and work function", "of": {"face": "(1 0 1)", "terminations": ["Bi, with O at 0.93 Å and Fe at 1.08 Å beneath it as cut", "O, with BiO2 at 0.30 Å, O at 0.61 Å and Fe at 1.49 Å beneath it as cut"]}, "method": {"name": "r²SCAN on a slab", "program": "dft", "known_error": "In our r²SCAN tests on four faces of Fe and Ni, work functions were 0.25 to 1.0 eV too low, and Fe's mean surface energy matched measurement; other magnets' are untested."}, "notes": ["The surface stress is rough: in our test on one face of a metal, it went from 0.8 to 1.9 N/m with the mesh and the thickness.", "The moments are sizes, for each element's outermost atoms, however deep those lie. Each is within a sphere whose radius is about 0.4 of its atom's shortest bond, so a change in that bond at the face changes the value by that alone.", "The cut breaks 12.8 Bi–O (2.10 to 2.12 Å) and 3.2 Fe–O (1.99 Å) bonds per nm², for the two new faces together.", "The slab's two sides differ, so its energy and stress are their means, and any pair of numbers is in the order of the terminations.", "The slab's atoms weren't shaken in DFT, so any distortion that orders the orbitals at the face may have been missed. In our tests with a U on six faces whose ions have a choice of orbitals, shaking lowered two surface energies, by 12 and 23%.", "The slab is bare and stoichiometric. A learned potential (PET-OMat) chose its cut and starting positions, from which r²SCAN relaxed it, with its middle held. A reconstruction may have been missed, and no other thickness was tried.", "The values leave out spin–orbit coupling.", "The remaining notes are on the crystal's structure and ground state.", "Without a U, r²SCAN can turn an insulating oxide or halide with moments into a metal.", "r²SCAN can give a metal moments that are too large, or that the real one lacks, and can choose the wrong order."], "caution": "Some of these results are doubtful; see the notes after them.", "structure": {"cell": {"a": 6.753, "c": 6.366}, "sites": [["Bi", "4a", 0, 0, 0], ["Fe", "4a", 0, 0, 0.4834], ["O", "8b", 0, 0.3015, 0.5032], ["O", "8b", 0, 0.311, 0.9841]], "relaxed_in": "r²SCAN", "starting_structure": "a calculated one from the Open Quantum Materials Database", "slab": {"atoms": 36, "thickness_A": 13.9, "surface_cell": {"a": 5.74, "b": 5.74, "gamma": 107.9}}}, "values": {"mean_surface_energy_J_per_m2": 0.87, "work_function_eV": [3.99, 6.07], "mean_tensile_surface_stress_averaged_over_directions_N_per_m": 1.9, "outer_atoms_move_out_from_slab_middle_A": [{"Bi": -0.02}, {"O": -0.35}], "moment_within_spheres_of_topmost_atoms_μB": [{"Fe": 3.53}, {"Fe": 2.05}], "their_moment_within_spheres_in_the_crystal_μB": [{"Fe": 3.85}, {"Fe": 3.85}]}, "ground_state": {"method": "r²SCAN", "program": "dft", "energy_above_hull_meV_per_atom": 78, "magnetic_order": "antiferromagnetic"}, "notes_on_the_results": {"notes": ["The slab was started in the crystal's magnetic order, and no other was tried at the face. Some Fe atoms near a face lost over 1.5 μB. That may be real, but the run may also have settled in a higher state, which would make its values false.", "In r²SCAN+U (U = 2.5 eV on Fe) the crystal has a gap of 0.21 eV. Here it's relaxed and cut without the U, which our slabs keep only for closed shells, or for magnets with a clear gap. The slab's d or f electrons may still have settled in other orbitals than the crystal's, which isn't checked directly.", "Another cut of this face gives 1.16 J/m², as the mean of its two sides.", "Another cut of this face, which the learned potential puts about as low or lower, wasn't calculated to the end or failed a check.", "The remaining notes are on the crystal's structure and ground state.", "Spin–orbit coupling takes the ground state's density of states at the Fermi level from 0.04 to 0.02 per eV per atom."]}, "run_times": {"this_property": ["The learned potential PET-OMat, first guess at the structure, which DFT may not use (12 atoms): 6 s on 4 vCPUs (AMD EPYC).", "The learned potential PET-OMat, screening and relaxations of candidate slabs, 3 runs (at most 96 atoms): from 53 s (1 face) to 4.3 min (13 faces) on 16 vCPUs (Intel Xeon), summing to 6.8 min.", "r²SCAN relaxation in a fixed cell, 5 runs (spin-polarised, cell with vacuum): from 2.8 min (48 atoms, 36 k-points, 11 steps) to 15 min (72 atoms, 28 k-points, 15 steps) on 16 vCPUs (Intel Xeon), summing to 34 min.", "r²SCAN single point, 10 runs (spin-polarised): from 53 s (12 atoms, 1,400 k-points) to 6.4 min (72 atoms, 50 k-points, cell with vacuum) on 16 vCPUs (Intel Xeon), summing to 30 min.", "r²SCAN single point with band energies (72 atoms, 50 k-points, bands at 22 k-points, spin-polarised, cell with vacuum): 9.5 min on 16 vCPUs (Intel Xeon).", "Together these used 21 vCPU-hours.", "These runs were for 5 cuts of its faces together."]}}